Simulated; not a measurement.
{"formula": "CaFeIrSi2", "space_group": "I-4m2", "property": "plasma frequency and Fermi velocity", "method": {"name": "r²SCAN", "program": "The DFT code and BoltzTraP2 26.3.1", "known_error": "In our tests on 28 metals, its plasma frequencies missed the measured ones by 13% in the median and were mostly too high, most of all in the magnets Fe and FeSn, at 1.7 and 2.6 times the measured."}, "notes": ["BoltzTraP2 interpolated the bands from 404 irreducible k-points. The sums over the Fermi surface are at 300 K, without spin–orbit coupling, averaged over magnetic domains. The plasma frequency is Drude's, unscreened. All electrons are taken to have one mean free path λ, which isn't calculated. Correlations that make electrons heavier are left out.", "These are the figures of the magnetic order that is given, and can change much with that order.", "The remaining notes are on the crystal's structure and ground state.", "r²SCAN puts the magnetic metals Cr, Fe and Co too low in energy beside many of their compounds, so one that has been made can seem unstable, most of all where that element is among its competing phases.", "r²SCAN can give a metal moments that are too large, or that the real one lacks, and can choose the wrong order."], "caution": "The crystal's structure or ground state is in some doubt; see the notes after the results.", "structure": {"cell": {"a": 4.008, "c": 10.112}, "sites": [["Ca", "2a", 0, 0, 0], ["Fe", "2c", 0, 0.5, 0.25], ["Ir", "2d", 0, 0.5, 0.75], ["Si", "4e", 0, 0, 0.375]], "relaxed_in": "r²SCAN", "starting_structure": "a calculated one, made by putting other elements into a structure from the Materials Project or the Crystallography Open Database and relaxing it with the learned potential PET-OMat"}, "values": {"plasma_frequency_eV": 2.3, "rms_fermi_velocity_1e5_m_per_s": 2.96, "resistivity_times_mean_free_path_1e-16_ohm_m2": 29.5, "lowest_plasma_frequency_eV": 1.8, "highest_plasma_frequency_eV": 2.52, "resistivity_times_mean_free_path_along_best_axis_1e-16_ohm_m2": 24.9, "resistivity_times_mean_free_path_along_worst_axis_1e-16_ohm_m2": 47.4}, "ground_state": {"method": "r²SCAN", "program": "dft", "energy_above_hull_meV_per_atom": 23, "magnetic_order": "antiferromagnetic"}, "notes_on_the_results": {"notes": ["The plasma frequency is 2.52 eV in the ab plane and 1.80 along c, with a root mean square of 2.30. On their own k-mesh, these sums have 0.38 states per eV and atom at the Fermi level.", "The resistivity times λ is 24.9 × 10⁻¹⁶ Ω m² in the ab plane and 47.4 along c, with a harmonic mean of 29.5.", "The remaining notes are on the crystal's structure and ground state.", "In its magnetic order, a distortion strains the crystal by up to 0.6% and shifts atoms by up to 0.02 Å, which is averaged out in the structure that is given."]}, "run_times": {"this_property": ["r²SCAN single point with band energies, 3 runs (10 atoms, 576 k-points, spin-polarised): from 35 s (bands at 134 k-points) to 52 s (bands at 320 k-points) on 16 vCPUs (AMD EPYC), summing to 2.2 min.", "BoltzTraP2, band interpolation and Boltzmann transport, 2 runs (10 atoms, 10 bands): 4 s (134 irreducible k-points) and 6 s (404 irreducible k-points) on 4 vCPUs (AMD EPYC).", "Together these used 36 vCPU-minutes."]}}